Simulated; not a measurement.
{"formula": "Na2ZrGe2O7", "space_group": "P-1", "property": "Bader charges", "method": {"name": "r²SCAN, with Bader's analysis of the density", "program": "our DFT code", "known_error": "In our tests on over 100 crystals, our DFT code's and VASP's mean charges of an element differed by 0.01 e in the median, and by about 0.3 e at most, in perchlorates, where our DFT code's match a calculation with all the electrons."}, "notes": ["A Bader charge is not an oxidation state: in a salt it's usually smaller, and in an alloy it also counts how the atoms share the space.", "Our own script averages the atoms' charges, and gives any maximum of the density on a bond between two like atoms of a non-metal or metalloid to those atoms.", "The remaining notes are on the crystal's structure and ground state.", "The gap in r²SCAN is typically 20 to 30% too narrow, by our tests."], "values": {"mean_charges_e": {"Na": 0.89, "Zr": 2.75, "Ge": 2.47, "O": -1.35}, "mean_basin_volumes_Å3": {"Na": 8.9, "Zr": 10.1, "Ge": 8.0, "O": 16.6}}, "structure": {"cell": {"a": 5.641, "b": 6.65, "c": 9.157, "alpha": 70.23, "beta": 89.02, "gamma": 87.21}, "sites": [["Na", "2i", 0.2255, 0.4085, 0.1192], ["Na", "2i", 0.2699, 0.1571, 0.5055], ["Zr", "2i", 0.2678, 0.8014, 0.2771], ["Ge", "2i", 0.1977, 0.5529, 0.6644], ["Ge", "2i", 0.2755, 0.8536, 0.8561], ["O", "2i", 0.0471, 0.0202, 0.7532], ["O", "2i", 0.1021, 0.504, 0.3409], ["O", "2i", 0.2149, 0.5928, 0.8493], ["O", "2i", 0.2517, 0.7906, 0.5142], ["O", "2i", 0.2793, 0.7969, 0.0545], ["O", "2i", 0.4026, 0.3504, 0.6693], ["O", "2i", 0.4461, 0.0905, 0.2301]], "relaxed_in": "r²SCAN", "starting_structure": "a calculated one from the Materials Project"}, "ground_state": {"method": "r²SCAN", "program": "our DFT code", "energy_above_hull_meV_per_atom": 0, "magnetic_order": "none"}, "run_times": {"this_property": ["Our DFT code, r²SCAN single point with Bader charges (24 atoms, 144 k-points): 21 s on 16 vCPUs (AMD EPYC)."]}}